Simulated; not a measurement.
{"formula": "CaRhO3", "space_group": "Pnma", "property": "orbital make-up of the electronic states", "method": {"name": "r²SCAN, with Löwdin's projections of the states", "program": "our DFT code", "known_error": "In our tests on 61 crystals, our DFT code and VASP agreed within 0.05 eV on a centre and 1 point on a share nine times in ten, but another choice of orbitals often changes a share by 10 to 60% of itself, and typically moves a centre by 0.1 eV, or by 0.3 for an early metal's d and 0.7 for a metal's p."}, "notes": ["Our DFT code projects the states on free atoms' orbitals, made orthogonal by Löwdin's method, and our own script averages over energy, so counts and shares are approximate.", "A shell's centre is the mean energy of the middle 80% of its filled states, over all its element's atoms, and its marks are the means around their 10% and 90% points. Its count includes its share of the bonds, so a formally empty shell has one too.", "What a shell has below the lowest energy that is counted, as in the 2s bands of N, O and F, is left out, so its count can be short.", "Energies are from the Fermi level, and states are counted down to −12 eV. A shell may have gaps between its marks, so its centre is a mean and needn't be a level. Weight in a distant band can pull a mark far out, and the centre too.", "Densities of states are of both spins, and are converged to about 5%, except beside narrow peaks and in dips. Those at the Fermi level are averaged over about 0.1 eV, so beside a steep edge they take in its tail.", "The rest of the states lies in shells that aren't named, such as most elements' outer s, or in no orbital, as between the atoms. Most metals' empty p shells aren't projected on, so their neighbours' counts and shares take in part of that weight.", "The empty d shell of Ca is projected on for the shares, and not for the counts.", "The d shell of Ca is wide enough to take in part of the neighbours' states, so its weight at the Fermi level can be too high.", "The remaining notes are on the crystal's structure and ground state.", "A real form can lie above another if it is made at high pressure or temperature. DFT can also misrank two forms, as r²SCAN puts rutile above anatase, and hcp Co above bcc.", "Without a U, r²SCAN can turn an insulating oxide or halide with moments into a metal.", "r²SCAN can give a metal moments that are too large, or that the real one lacks, and can choose the wrong order."], "caution": "The crystal's structure or ground state is in some doubt; see the notes after the results.", "structure": {"cell": {"a": 5.58, "b": 7.618, "c": 5.296}, "sites": [["Ca", "4c", 0.0648, 0.25, 0.4816], ["Rh", "4a", 0, 0, 0], ["O", "4c", 0.465, 0.25, 0.6035], ["O", "8d", 0.1973, 0.5518, 0.6918]], "relaxed_in": "r²SCAN", "starting_structure": "a calculated one from the Materials Project"}, "values": {"filled_shells": {"Rh 4d": {"electrons_per_atom": 7.0, "centre_eV": -3.46, "lower_mark_eV": -6.5, "upper_mark_eV": -0.4}, "O 2p": {"electrons_per_atom": 5.0, "centre_eV": -3.5, "lower_mark_eV": -6.2, "upper_mark_eV": -1.0}}, "states_at_the_fermi_level_per_eV_per_atom": 0.35, "mean_states_per_eV_per_atom_in_ranges_from_the_fermi_level": {"−1.5 to 0 eV": 0.62, "−0.3 to 0 eV": 0.35, "0 to 0.3 eV": 0.28, "0 to 1.5 eV": 0.19}, "shares_at_the_fermi_level_percent": {"Rh 4d": 52, "O 2p": 44, "Ca 3d": 2, "the rest": 2}, "states_at_the_fermi_level_per_eV_per_atom_of_its_element": {"Ca 3d": 0.03, "Rh 4d": 0.9, "O 2p": 0.25}}, "ground_state": {"method": "r²SCAN", "program": "our DFT code", "energy_above_hull_meV_per_atom": 25, "magnetic_order": "ferromagnetic"}, "notes_on_the_results": {"notes": ["Within 1.5 eV of the Fermi level the density of states, per eV and atom and averaged over about 0.1 eV, is highest (1.22) at −0.45 eV. It stays above half of that from −1.03 to −0.28 eV. Unaveraged, it is under 0.002, as in a gap or a very light band, from about +0.77 to +1.02 eV.", "The remaining notes are on the crystal's structure and ground state.", "The crystal lies 25 meV per atom above another structure of this formula, one from the Materials Project in space group Cmcm.", "The ground state leaves out spin–orbit coupling, which is strong on Rh, and can change or remove the moments, and with them the order and any gap."]}, "run_times": {"this_property": ["Our DFT code, r²SCAN single point with density of states, 2 runs (20 atoms, 245 k-points, 1,404-point k-mesh for the density of states, spin-polarised): 80 to 96 s each on 16 vCPUs (AMD EPYC).", "Of these, the runs added for the analysis of the shells (methods run: r²SCAN) used 21 vCPU-minutes.", "Of these, the runs added for the analysis of the Fermi level (methods run: r²SCAN) used 26 vCPU-minutes.", "A calculation may also rest on runs that weren't added for it."]}}